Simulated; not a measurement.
{"material": "KSbO₃/K₀.₅Ag₀.₅TaO₃ on KTa₀.₇₅Nb₀.₂₅O₃(001)", "family": "junctions of perovskite oxides", "design": {"substrate": "KTa0.75Nb0.25O3", "face": "001", "first": "KSbO3", "second": "K0.5Ag0.5TaO3"}, "method": "PAW at 520 eV. Each layer is relaxed in r²SCAN as a strained bulk crystal. Its band edges are those of a dielectric-dependent hybrid, which is PBE0 with its share of exact exchange set once to the inverse of the layer's electronic permittivity in r²SCAN. r²SCAN adds the shifts from a finer k-mesh and from spin–orbit coupling. The potentials at the atoms of an r²SCAN superlattice line up the two layers, whose middles are held while the interfaces relax, and the barriers are the mean of its two interfaces'.", "check_against_measurements": {"summary": "The barrier for holes was compared with five measured junctions (Schafranek et al., 2011; Treske et al., 2015; Baniecki et al., 2017; Kim et al., 2019; Hoffmann et al., 2026), which are too few for a verdict. Two of the five are photoemission values that their authors think 0.3 and 0.4 eV too small, and two more junctions were left out since laboratories disagree. Its mean error was 0.58 eV in a value, more than the measured values' mean size of 0.34 eV, and 0.43 eV in a change between two junctions, which beats predicting no change (0.73 eV) only through one of the five. Two barriers calculated as 1.1 eV were measured as 0.16 and 0.30 eV, and one calculated as −0.54 eV as 0.15 eV. HSE06, which hadn't been chosen beforehand, did better on the same five, with 0.37 eV in a value and 0.16 eV in a change. The barrier for electrons did worse than predicting no change, with a mean error of 1.2 eV on six junctions, whose values were derived from valence offsets and gaps, or from tunnelling fits that their authors call underestimates (Kim et al., 2017 and 2019; Cho et al., 2021). Alloys and the gaps are unchecked.", "properties": {"barrier for holes": {"bar": "missed, with too few cases, an error in a change of 0.43 eV, against a bar of 0.35 and 0.73 for predicting no change, and an error in a value of 0.58 eV, against a bar of 0.17", "least_change_taken_as_resolved": "0.75 eV"}}, "failed": {"barrier for electrons": "an error in a change of 0.83 eV, against a bar of 0.13 and 0.27 for predicting no change"}}, "no_result": "A layer has next to no gap in r²SCAN, so it has no permittivity to set the hybrid by.", "run_times": ["r²SCAN relaxation of a strained layer in the DFT code, 4 runs (20 atoms): 21 to 59 s each on 16 vCPUs (AMD EPYC, Intel Xeon).", "r²SCAN bands and permittivity of a strained layer in the DFT code, with no result: 11 s on 16 vCPUs (Intel Xeon).", "r²SCAN bands and permittivity of a strained layer in the DFT code (20 atoms): 83 s on 16 vCPUs (AMD EPYC).", "r²SCAN relaxation of the superlattice (120 atoms): 242 s on 16 vCPUs (AMD EPYC)."]}